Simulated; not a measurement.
{"formula": "La4FeOS6", "space_group": "P6_3mc", "property": "refractive index and optical absorption", "method": {"name": "r²SCAN by independent particles, moved to HSE06's gap, without excitons, local fields, phonons or spin–orbit coupling", "program": "dft", "known_error": "We have no test on magnets, and in our tests on 54 other crystals with direct gaps over 1.2 eV, it missed the refractive index measured below the gap by 3% on average."}, "notes": ["The onsets share the error of HSE06's gap. In our tests on 44 magnetic insulators of 3d metals, HSE06 missed the measured gap, mostly an edge of absorption, by 0.7 eV on average, and was usually too wide.", "The remaining notes are on the crystal's structure and ground state.", "r²SCAN can choose the wrong magnetic order, or give one to a crystal that really has none."], "caution": "Some of these results are doubtful; see the notes after them.", "values": {"refractive_index_at_long_wavelengths": 2.41, "electronic_permittivity": 5.79, "refractive_index_at_589_nm": 2.53, "refractive_index_at_589_nm_by_polarisation": {"across c": 2.47, "along c": 2.63}, "birefringence_at_long_wavelengths": 0.083, "birefringence_at_589_nm": 0.168, "abbe_number": null, "onset_of_direct_absorption_at_1_per_μm_eV": 2.71, "onset_above_band_gap_eV": 0.08, "onset_of_direct_absorption_at_10_per_μm_eV": 2.75, "direct_absorption_at_589_nm_per_μm": 0, "efficiency_of_an_ideal_solar_cell_0.5_μm_thick_by_direct_absorption_percent": 5.9}, "structure": {"cell": {"a": 9.49, "c": 6.824}, "sites": [["La", "2b", "1/3", "2/3", 0], ["La", "6c", 0.1967, 0.8033, 0.466], ["Fe", "2a", 0, 0, 0.2824], ["O", "2b", "1/3", "2/3", 0.3449], ["S", "6c", 0.1198, 0.8802, 0.0683], ["S", "6c", 0.4698, 0.5302, 0.7458]], "relaxed_in": "r²SCAN", "starting_structure": "a guess, made by putting other elements into a known structure and scaling its cell"}, "ground_state": {"method": "r²SCAN", "program": "dft", "energy_above_hull_meV_per_atom": 32, "magnetic_order": "ferromagnetic", "kind_of_order_is_decided_in_this_method": false}, "notes_on_the_results": {"notes": ["Every transition is moved up by 1.88 eV, which makes the least direct gap 2.70 eV, as in HSE06. The band gap in HSE06 is 2.63 eV, and without a phonon or the flip of a spin nothing is absorbed between the two.", "The transition across r²SCAN's least direct gap, at M, is forbidden or nearly so: its Kane energy 2|p|²/m is under 0.01 eV. The first transition at that point whose mean Kane energy is 1 eV or more lies 2.28 eV higher. But absorption is strong just above that gap, so the transition across the least direct gap doesn't describe the edge.", "The polarisations' onsets lie close together: their spread, from where one reaches 1 per μm to where all do, is 0.05 eV.", "Up to 10 eV, the mean ε₂, smoothed by 0.1 eV, has peaks of 1.9 at 2.8 eV and 9.5 at 6.5 eV.", "The mean index rises by 0.1631 from 656 to 486 nm, for an Abbe number of 9.4, which doesn't count, since the crystal absorbs at or near those wavelengths.", "Sunlight (AM1.5G) offers 4.7 mA/cm² above the band gap of 2.63 eV, of which a film 500 nm thick on a mirror, with no reflection at its front, absorbs 2.8 by direct transitions. With only the radiative loss of a perfect absorber with that gap, a film's efficiency would be 5.9%. That is as uncertain as the absorption near the edge.", "The shift exceeds the gap that it corrects, so the strength of the absorption near the edge is uncertain. Where that absorption is strong, the index is uncertain too, even at long wavelengths. In a magnet one shift for all transitions is crude, and those within an ion's own shell, which colour many such crystals, are missing. Its magnetic order, with its orbitals, has less symmetry than the given structure, and so adds to any difference between polarisations. Domains, or warmth, would average that part out. r²SCAN misplaces the f levels of La, so the transitions from or to them are unreliable.", "The order of its spins splits polarisations that the given structure makes alike, so the spread of the onsets is unsure, and the birefringence may owe something to that order.", "The remaining notes are on the crystal's structure and ground state.", "Another structure of this formula, one built by analogy with a form of Nd₄FeOS₆, in space group P3m1, lies 5 meV per atom below the crystal.", "The magnetic order is undecided, since an order that lay near or below parallel spins in rougher runs has no final run on this structure.", "A distortion to a lower symmetry strains the crystal by up to 1.0% and shifts atoms by up to 0.09 Å, which is averaged out in the structure that is given.", "Without a U, the gap in r²SCAN of a compound with moments on an open d shell can be several times too narrow."]}, "run_times": {"this_property": ["HSE06 single point with band energies (24 atoms, 18 k-points, bands at 6 k-points, spin-polarised): 3.8 min on 16 vCPUs (AMD EPYC).", "r²SCAN single point with independent-particle optics (24 atoms, 80 k-points, 20-point k-mesh for the optics, 312 bands, k·p interpolation between the k-points, spin-polarised): 2.3 min on 16 vCPUs (AMD EPYC).", "r²SCAN single point with independent-particle optics (24 atoms, 80 k-points, 1 k-point for the optics, 141 empty bands, spin-polarised): 2.5 min on 16 vCPUs (AMD EPYC).", "Together these used 2.3 vCPU-hours."]}}